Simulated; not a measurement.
{"formula": "Mg2SnGeP4", "space_group": "I-4", "property": "surface energy and band edges", "of": {"face": "(0 0 1)", "terminations": ["2 P, with MgGe at 1.32 Å beneath it as cut", "MgSn, with 2 P at 1.45 Å beneath it as cut"]}, "method": {"name": "r²SCAN on a slab", "program": "dft"}, "notes": ["The cut breaks 5.9 Mg–P (2.53 Å) and 5.9 Sn–P (2.52 Å) bonds per nm², for the two new faces together.", "The slab's two sides differ, so its energy and stress are their means, and any pair of numbers is in the order of the terminations.", "The slab is bare and stoichiometric. A learned potential (PET-OMat) chose its cut.", "The values leave out spin–orbit coupling.", "The remaining notes are on the crystal's structure and ground state.", "The gap in r²SCAN is typically 20 to 30% too narrow, by our tests."], "caution": "Some of these results are doubtful; see the notes after them.", "values": {"mean_surface_energy_J_per_m2": null, "ionisation_energy_eV": null, "electron_affinity_eV": null}, "structure": {"cell": {"a": 5.827, "c": 11.085}, "sites": [["Mg", "2a", 0, 0, 0], ["Mg", "2c", 0, 0.5, 0.25], ["Sn", "2b", 0, 0, 0.5], ["Ge", "2d", 0, 0.5, 0.75], ["P", "8g", 0.2329, 0.2652, 0.6309]], "relaxed_in": "r²SCAN", "starting_structure": "a calculated one from the Open Quantum Materials Database", "slab": {"atoms": 64, "thickness_A": 22.2, "surface_cell": {"a": 5.83, "b": 11.65, "gamma": 90.0}}}, "ground_state": {"method": "r²SCAN", "program": "dft", "energy_above_hull_meV_per_atom": 7, "magnetic_order": "none"}, "notes_on_the_results": {"notes": ["As cut, the slab has an electric field inside, from a polar cut or from charge that passes between its sides, and it wasn't relaxed. Another termination of this face needn't have one. Such a field tilts a slab's levels, and makes its energy depend on its thickness. So its figures are unreliable, and none is given as a value."], "on_the_method": {"known_error": "None applies, since it gives no value."}}, "run_times": {"this_property": ["The learned potential PET-OMat, first guess at the structure, which DFT may not use (8 atoms): 12 s on 4 vCPUs (Intel Xeon).", "The learned potential PET-OMat, screening and relaxations of candidate slabs, 3 runs (at most 128 atoms): from 49 s (1 face) to 7.6 min (14 faces) on 16 vCPUs, summing to 10 min.", "r²SCAN single point, 20 runs: from 12 s (16 atoms, 105 k-points) to 5.4 min (64 atoms, 48 k-points, cell with vacuum) on 16 vCPUs (AMD EPYC), summing to 21 min.", "r²SCAN single point, 6 runs: from 10 s (8 atoms, 54 k-points) to 35 s (24 atoms, 9 k-points, cell with vacuum) on 4 vCPUs (AMD EPYC), summing to 1.9 min.", "r²SCAN relaxation in a fixed cell, 6 runs (cell with vacuum): from 22 s (24 atoms, 9 k-points, 7 steps) to 2.8 min (64 atoms, 12 k-points, 7 steps) on 16 vCPUs (AMD EPYC), summing to 6.6 min.", "r²SCAN single point with band energies, 3 runs (cell with vacuum): from 42 s (40 atoms, 9 k-points, bands at 20 k-points) to 2.8 min (64 atoms, 15 k-points, bands at 17 k-points) on 16 vCPUs (AMD EPYC), summing to 6.1 min.", "r²SCAN single point with band energies (8 atoms, 4×4×4 k-mesh, bands at 1 k-point): 9 s on 4 vCPUs (AMD EPYC).", "HSE06 single point with band energies (8 atoms, 4×4×4 k-mesh, bands at 2 k-points): 16 s on 16 vCPUs (AMD EPYC).", "HSE06 single point, 3 runs (cell with vacuum): from 1.9 min (24 atoms, 4 k-points) to 24 min (48 atoms, 6 k-points) on 16 vCPUs (AMD EPYC), summing to 49 min.", "Together these used 25 vCPU-hours.", "These runs were for 5 cuts of its faces together."]}}